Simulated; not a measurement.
{"formula": "BaCrS3", "space_group": "Pnma", "property": "band gap", "method": {"name": "HSE06, without phonons or spin–orbit coupling", "program": "dft", "known_error": "In our tests HSE06 left no gap in two magnets that are measured to have one of about 1 eV or more."}, "notes": ["The calculation keeps the crystal's symmetry, so it could miss a gap that needs orbitals or charges to order, or atoms to pair.", "The remaining notes are on the crystal's structure and ground state.", "Without a U, r²SCAN can turn an insulating sulfide or selenide with moments into a metal, as r²SCAN did GaV₄S₈ in our tests, though most such metals had no gap in HSE06 either.", "r²SCAN can give a metal moments that are too large, or that the real one lacks, and can choose the wrong order."], "values": {"band_gap_eV": 0.0}, "structure": {"cell": {"a": 5.743, "b": 6.818, "c": 11.295}, "sites": [["Ba", "4c", 0.2485, 0.25, 0.0865], ["Cr", "4c", 0.0466, 0.25, 0.7326], ["S", "4c", 0.2968, 0.25, 0.582], ["S", "8d", 0.2152, 0.5105, 0.3326]], "relaxed_in": "r²SCAN", "starting_structure": "a calculated one from the Open Quantum Materials Database"}, "ground_state": {"method": "r²SCAN", "program": "dft", "energy_above_hull_meV_per_atom": 86, "band_gap_eV": 0.0, "magnetic_order": "antiferromagnetic"}, "notes_on_the_results": {"notes": ["The valence and conduction bands overlap, by at least 0.21 eV."]}, "run_times": {"this_property": ["HSE06 single point with band energies, 2 runs (20 atoms, 32 k-points, spin-polarised): 58 s (bands at 5 k-points) and 59 s (bands at 4 k-points) on 32 vCPUs (AMD EPYC).", "PBEsol+U single point, 6 runs (20 atoms, 8 k-points, spin-polarised): 11 to 18 s each on 4 vCPUs (AMD EPYC), summing to 85 s.", "PBEsol+U search for the lowest filling of the orbitals (20 atoms, 8 k-points, spin-polarised, light settings): 12 s on 4 vCPUs (AMD EPYC).", "Together these used 69 vCPU-minutes."]}}